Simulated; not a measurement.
{"formula": "In4AsSe3", "space_group": "I4/mmm", "property": "optical response and colour of a metal", "method": {"name": "r²SCAN+rVV10", "program": "dft", "known_error": "In our tests on 21 metals, its reflectance near 633 nm missed the measured one by 4 percentage points in the median, but by 19 to 28 in copper, TiN and AuAl₂, and in an earlier test by 38 in VN."}, "notes": ["The spectrum is that of independent particles, without local fields or spin–orbit coupling. The free electrons' damping isn't calculated, but taken as 0.1 eV. The transitions between bands are smeared by 0.1 eV, and their lifetimes, which would smooth peaks and dips, are left out.", "A reflectance is a flat surface's at normal incidence, and the colour is that of its mirror reflection in daylight. They and ε are means over polarisations. The film is free-standing and has that mean ε, and the sunlight is AM1.5G. The sphere is far smaller than the wavelength, and a value for a range is a mean over photon energy. The dip is the lowest clear local minimum from 390 to 750 nm, and its place is only rough.", "The lowest plasmon is taken as the first energy at which ε₁ rises through zero with an ε₂ under 2, or under 5 if that zero is sharp. The strongest peak of energy loss can lie far higher."], "structure": {"cell": {"a": 5.763, "c": 11.574}, "sites": [["In", "4c", 0, 0.5, 0], ["In", "4e", 0, 0, 0.2434], ["As", "2a", 0, 0, 0], ["Se", "2b", 0, 0, 0.5], ["Se", "4d", 0, 0.5, 0.25]], "relaxed_in": "r²SCAN+rVV10", "starting_structure": "a calculated one from the Alexandria database"}, "values": {"unscreened_plasma_energy_of_free_electrons_eV": 6.3, "least_unscreened_plasma_energy_over_polarisations_eV": 6.08, "polarisation_of_plasmon_and_onset": "none, as they are those of the mean ε", "lowest_plasmon_eV": 1.83, "interband_onset_eV": null, "width_of_clear_window_above_plasmon_eV": 0.0, "reflectance_percent": {"450 nm": 42, "550 nm": 28, "633 nm": 17, "650 nm": 18}, "permittivity_at_633_nm": {"ε1": 2.5, "ε2": 3.4}, "dip_in_reflectance": {"wavelength_nm": 630, "reflectance_percent": 17}, "interband_ε2": {"0.5 eV": 14, "0.75 eV": 4.5, "1 eV": 3.3, "1.25 eV": 3.3, "1.5 eV": 2.9, "2 eV": 3.0, "3 eV": 18, "5 eV": 8.3}, "colour_CIELAB": {"L*": 59, "a*": -4, "b*": -19, "C*": 20}, "sunlight_absorbed_by_an_opaque_piece_percent": 42, "daylight_through_a_10_nm_film_percent": 56, "width_of_hyperbolic_range_eV": 0.0, "absorption_of_a_small_sphere_in_water_um2_per_um3": {"400 to 700 nm": 12, "700 to 1350 nm": 16}, "mean_interband_ε2_from_800_to_2500_nm": 4.7}, "ground_state": {"method": "r²SCAN+rVV10", "program": "dft", "energy_above_hull_meV_per_atom": 80, "magnetic_order": "none"}, "notes_on_the_results": {"notes": ["The free electrons' plasma energy is 6.30 eV (6.4 across c and 6.1 along c). With the transitions between bands, the lowest plasmon lies at 1.83 eV, where the mean ε₁ rises through zero and ε₂, with the free electrons' part, is 3.3. With such a loss a zero counts only if its width is under a fifth of its energy, and this one's width is 0.36 eV. By axis, the lowest plasmons are: 1.82 eV across c and 1.86 eV along c.", "Up to 8 eV, the mean ε₂ of the transitions between bands has local peaks of 22 at 3.2 eV and 5.2 at 7.6 eV. It is already over 1 at 0.3 eV, the lowest energy that is looked at, so no onset is given. It is over 1 at the plasmon, so no clear window, in which it would stay under 1, opens there.", "At 633 nm, depending on the polarisation, it reflects 19% across c and 13% along c, a contrast of 6 points.", "Between 0.5 and 5 eV, a small sphere of it in water absorbs with its most prominent peak at 1.67 eV, where its cross-section for each volume is 57 μm² per μm³ and ε is −3.5 + 2.5i for the polarisation that absorbs most. The sphere's plasmon needs ε₁ near −3.5 and a small ε₂.", "From 7.28 eV to 7.42 eV, ε₁ is negative for one polarisation and positive for another. But to count as hyperbolic it has to be larger in size than ε₂ in both, and no such range is 0.05 eV wide. Within that stretch it comes nearest at 7.36 eV, where ε is 0.30 + 4.3i across c and −0.95 + 3.8i along c."]}, "run_times": {"this_property": ["r²SCAN+rVV10 single point with independent-particle optics (8 atoms, 392 k-points, 54 empty bands): 34 min on 4 vCPUs (AMD EPYC)."]}}